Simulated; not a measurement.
{"formula": "La3YMg2", "space_group": "P2/m", "property": "magnetic moments under pressure", "method": {"name": "r²SCAN, from cells of slightly less and more volume with the shape and atoms relaxed, at 0 K", "program": "dft", "known_error": "In our tests of r²SCAN on three strongly magnetic metals, the net moment's fall with pressure was within 12% of the measured one in two of them, but three times too small in YFe₂, and in 29 crystals whose d ln m/d ln V was 1 or more, another meta-GGA found no magnetic order in half, and typically differed by a factor of two in the rest."}, "caution": "Some of these results are doubtful; see the notes after them.", "values": {"log_moment_slope_with_log_volume": null, "hydrostatic_bulk_modulus_GPa": null}, "structure": {"cell": {"a": 7.973, "b": 3.893, "c": 13.449, "beta": 107.02}, "sites": [["La", "2m", 0.0826, 0, 0.176], ["La", "2m", 0.2623, 0, 0.5094], ["La", "2m", 0.397, 0, 0.8036], ["Y", "2n", 0.2744, 0.5, 0.003], ["Mg", "2n", 0.0546, 0.5, 0.6513], ["Mg", "2n", 0.3973, 0.5, 0.3381]], "relaxed_in": "r²SCAN", "starting_structure": "a calculated one from the Alexandria database"}, "ground_state": {"method": "r²SCAN", "program": "dft", "energy_above_hull_meV_per_atom": 30, "magnetic_order": "antiferromagnetic"}, "notes_on_the_results": {"notes": ["Those differ slightly, which adds to the error of any difference between the runs, and can by itself fail a check.", "Under pressure the cell's shape doesn't follow smoothly, so the numbers that follow may be far off, and don't count as results. With 2% less and more volume (steps of 0.02 in ln V), and the shape and atoms relaxed, in the same magnetic order, the pressure changes by +0.68 and −0.68 GPa, which is a bulk modulus of 34.1 GPa. Each 1% of volume changes a by −0.37%, b by 0.59% and c by 0.77%, and the angles too. The integral of the spin density's size, which is 0.22 μB per atom, changes by +9.61% when squeezed and by +35.64% when stretched. Those make no single slope, as where the spin state changes. The squeezed side alone gives a d ln m/d ln V of −4.81 and the stretched side 17.82, and neither counts as a result.", "Its elastic constants didn't settle whether the structure is mechanically stable, and these results are for it with its symmetry kept.", "The remaining notes are on the crystal's structure and ground state.", "The crystal's relaxation began in space group P4/mmm with 6 atoms in the primitive cell, and didn't keep that symmetry.", "DFT often gives a metal weak moments that the real one lacks, so this one's may not be real."]}, "run_times": {"this_property": ["r²SCAN relaxation in a fixed cell, 8 runs (24 atoms, 126 k-points, spin-polarised): from 5.8 min (4 steps) to 38 min (5 steps) on 16 vCPUs, summing to 2.4 h.", "r²SCAN relaxation in a fixed cell, with its SCF unconverged (24 atoms, 126 k-points, spin-polarised, 4 steps): 13 min on 16 vCPUs (AMD EPYC).", "r²SCAN relaxation in a fixed cell (24 atoms, 126 k-points, spin-polarised, 5 steps): 29 min on 32 vCPUs (Intel Xeon).", "Together these used 58 vCPU-hours."]}}